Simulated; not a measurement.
{"formula": "Ni5SnO4(BO3)2", "space_group": "Pnma", "property": "altermagnetism and spin splitting", "method": {"name": "r²SCAN+U (U = 2.4 eV on Ni)", "program": "dft", "known_error": "Its classing of a given order agreed with a second analysis for all 137 antiferromagnets in our tests, and r²SCAN overstated the largest splitting by 40% in the one metal that we set against photoemission (Yang et al., arXiv:2405.12575)."}, "notes": ["These values belong to the calculated collinear order, which may well not be the real one, and another order would have others.", "A mean splitting is over a k-mesh with points where symmetry allows no splitting, which in our tests made it typically 5% too low, and can hide most of a small one.", "The search can miss an order that alternates from cell to cell, which would be no altermagnet. In our tests on 166 altermagnets that such a search had put below all other sorts of order, a missed one cut that lead by over 25% in a quarter of them, and lay below the altermagnet in two.", "The remaining notes are on the crystal's structure and ground state.", "In our tests on oxides of divalent Mn or Ni, the gap in r²SCAN with a U was mostly too narrow, by up to 1.8 eV.", "r²SCAN+U can choose the wrong magnetic order, or give one to a crystal that really has none."], "values": {"is_altermagnet": true, "largest_spin_moment_within_a_sphere_μB": 1.7, "wave_type": "d", "mean_splitting_in_the_top_1_eV_of_filled_states_eV": 0.006, "mean_splitting_in_the_bottom_1_eV_of_empty_states_eV": 0.003, "largest_splitting_in_those_filled_states_eV": 0.052, "is_clearly_below_other_sorts_of_order": null, "best_other_order_less_best_altermagnet_meV_per_magnetic_atom": 0.6}, "structure": {"cell": {"a": 9.315, "b": 6.114, "c": 12.294}, "sites": [["Ni", "4a", 0, 0, 0], ["Ni", "4c", 0.0091, 0.25, 0.499], ["Ni", "4c", 0.2601, 0.25, 0.386], ["Ni", "8d", 0.0024, 0.5046, 0.7176], ["Sn", "4c", 0.2404, 0.25, 0.8838], ["B", "4c", 0.2272, 0.25, 0.1423], ["B", "4c", 0.2773, 0.25, 0.6365], ["O", "4c", 0.1301, 0.25, 0.6411], ["O", "4c", 0.1505, 0.25, 0.0439], ["O", "4c", 0.151, 0.25, 0.2377], ["O", "4c", 0.3531, 0.25, 0.5409], ["O", "4c", 0.3535, 0.25, 0.7347], ["O", "4c", 0.3752, 0.25, 0.1409], ["O", "8d", 0.1045, 0.0006, 0.8568], ["O", "8d", 0.1114, 0.5101, 0.4221]], "relaxed_in": "r²SCAN+U (U = 2.4 eV on Ni)", "starting_structure": "a measured one from the Crystallography Open Database"}, "ground_state": {"method": "r²SCAN+U", "program": "dft", "energy_above_hull_meV_per_atom": 0, "magnetic_order": "antiferromagnetic"}, "notes_on_the_results": {"notes": ["In the calculated order, spins are opposed in all of the Ni2–Ni3 pairs at 2.72 Å and in none of the Ni4–Ni4 pairs at 3.00 Å. An element's sites are numbered as they come in the structure. The real crystal's pattern can be another.", "It is an altermagnet, of d-wave type. No translation or inversion takes one spin's atoms to the other's, but a twofold screw rotation does. So the two spins' bands are split, with a sign that changes across two surfaces through Γ. Of the orders that were searched, the best that isn't an altermagnet lies 0.6 meV per Ni higher.", "The splittings leave out spin–orbit coupling, and are between each band and the same band of the other spin at its k-point. The largest splitting found in the top 1 eV of the filled states is 0.052 eV, between −0.85 and −0.79 eV from the valence top, at a point near k = (0.33, 0, 0.33). Bands are paired in order of energy, which understates a splitting where they cross. Here k is in the reciprocal axes of the conventional cell."]}}